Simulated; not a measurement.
{"formula": "SrPdCu2Ga4", "space_group": "R-3m", "property": "optical response and colour of a metal", "method": {"name": "r²SCAN", "program": "dft", "known_error": "In our tests on 21 metals, its reflectance near 633 nm missed the measured one by 4 percentage points in the median, but by 19 to 28 in copper, TiN and AuAl₂, and in an earlier test by 38 in VN."}, "notes": ["The spectrum is that of independent particles, without local fields or spin–orbit coupling. The free electrons' damping isn't calculated, but taken as 0.1 eV. The transitions between bands are smeared by 0.1 eV, and their lifetimes, which would smooth peaks and dips, are left out.", "A reflectance is a flat surface's at normal incidence, and the colour is that of its mirror reflection in daylight. They and ε are means over polarisations. The film is free-standing and has that mean ε, and the sunlight is AM1.5G. The sphere is far smaller than the wavelength, and a value for a range is a mean over photon energy. The dip is the lowest clear local minimum from 390 to 750 nm, and its place is only rough.", "r²SCAN puts the filled d bands of Cu too high, so any transitions from them begin too low, in a true metal by some tenths of an eV.", "The lowest plasmon is taken as the first energy at which ε₁ rises through zero with an ε₂ under 2, or under 5 if that zero is sharp. The strongest peak of energy loss can lie far higher. Over 8 eV ε₁ often grazes zero, so the plasmon can be many eV wide, and another zero could have counted. Its energy hasn't been tested against measurement."], "values": {"unscreened_plasma_energy_of_free_electrons_eV": 5.48, "least_unscreened_plasma_energy_over_polarisations_eV": 1.78, "polarisation_of_plasmon_and_onset": "across c", "lowest_plasmon_eV": 13.06, "interband_onset_eV": null, "reflectance_percent": {"450 nm": 46, "550 nm": 53, "633 nm": 64, "650 nm": 65}, "permittivity_at_633_nm": {"ε1": -3.7, "ε2": 13}, "dip_in_reflectance": {"wavelength_nm": 410, "reflectance_percent": 43}, "interband_ε2": {"0.5 eV": 45, "0.75 eV": 28, "1 eV": 24, "1.25 eV": 24, "1.5 eV": 15, "2 eV": 12, "3 eV": 11, "5 eV": 6.9}, "plasmonic_quality_−ε1/ε2_at_633_nm": 0.29, "colour_CIELAB": {"L*": 79, "a*": 4, "b*": 9, "C*": 10}, "sunlight_absorbed_by_an_opaque_piece_percent": 36, "daylight_through_a_10_nm_film_percent": 33, "width_of_hyperbolic_range_eV": 0.58, "absorption_of_a_small_sphere_in_water_um2_per_um3": {"400 to 700 nm": 21, "700 to 1350 nm": 4.0}, "mean_interband_ε2_from_800_to_2500_nm": 25}, "structure": {"cell": {"a": 4.176, "c": 28.618}, "sites": [["Sr", "3a", 0, 0, 0], ["Pd", "3b", 0, 0, 0.5], ["Cu", "6c", 0, 0, 0.2277], ["Ga", "6c", 0, 0, 0.1278], ["Ga", "6c", 0, 0, 0.4077]], "relaxed_in": "r²SCAN", "starting_structure": "a calculated one from the Alexandria database"}, "ground_state": {"method": "r²SCAN", "program": "dft", "energy_above_hull_meV_per_atom": 100, "magnetic_order": "none"}, "notes_on_the_results": {"notes": ["The free electrons' plasma energy is 5.48 eV (6.6 across c and 1.8 along c). The plasmon is given for light polarised across c, where the crystal conducts best. With the transitions between bands, the lowest plasmon lies at 13.06 eV, where that polarisation's ε₁ rises through zero and ε₂, with the free electrons' part, is 0.63.", "For light polarised across c, the ε₂ of the transitions between bands is already over 1 at 0.3 eV, the lowest energy that is looked at, so no onset is given. A clear window, in which it stays under 1 just above the plasmon, is looked for only where the plasmon lies under 5 eV.", "At 633 nm, by axis, ε is −11 + 9.0i across c and 11 + 20i along c. Depending on the polarisation, it reflects 71% across c and 49% along c, a contrast of 23 points by the unrounded values.", "The absorption of a small sphere of it in water has no strong, clear peak between 0.5 and 5 eV, but rises to 78 μm² per μm³ by 5 eV. The sphere's plasmon needs ε₁ near −3.5 and a small ε₂.", "From 0.47 eV to 1.05 eV the crystal is hyperbolic: ε₁ is negative for one polarisation and positive for another, and in both larger in size than ε₂. The loss matters least at 0.64 eV, where ε is −109 + 55i across c and 25 + 14i along c. Its lower end is set by the positive ε₁, and just beyond it ε is 15 + 15i along c. Its upper end is set by the positive ε₁, and just beyond it ε is 26 + 27i along c."]}, "run_times": {"this_property": ["r²SCAN single point with independent-particle optics (8 atoms, 512 k-points, 114 bands, k·p interpolation between the k-points): 68 s on 4 vCPUs (AMD EPYC)."]}}